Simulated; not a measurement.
{"formula": "SiTe2", "space_group": "I-42d", "property": "infrared spectrum", "method": {"name": "r²SCAN+rVV10, from the harmonic vibrations at Γ and the Born charges, with the response to a field in r²SCAN", "program": "dft", "known_error": "In our tests of r²SCAN on 200 measured infrared and Raman lines of 41 crystals, half of the frequencies were within 1.6% and nine in ten within 7%, soft ones worst, but no intensity was compared with a measurement."}, "notes": ["By symmetry, the optical modes are A1 + 2B1, seen in Raman spectra alone; 2B2 + 4E, seen in both Raman and infrared spectra; and 2A2, seen in neither.", "Only a few kinds of bond are examined in naming a mode's motion, so it may also stretch others.", "The lines are at their harmonic, transverse frequencies. Stability away from Γ wasn't calculated. Intensities are areas, averaged over directions and for a mole of the formula as it's written. A relative one has the largest as 100, and is null where symmetry forbids the line. Brackets give the direction of the field that is absorbed. Only the main shares of the kinetic energy are given.", "The values leave out spin–orbit coupling.", "The remaining notes are on the crystal's structure and ground state.", "Without spin–orbit coupling, a narrow gap in r²SCAN+rVV10 of a compound of Sb, Te, Hg or Tl can be too wide as well as too narrow.", "With spin–orbit coupling a gap in r²SCAN+rVV10 is usually too narrow, so it needn't be nearer the real one than the gap without."], "values": {"infrared_active_lines": 6, "strongest_line_cm-1": 339, "its_intensity_km_per_mol": 455, "total_intensity_km_per_mol": 762, "highest_polar_longitudinal_frequency_cm-1": 387, "lines": [{"frequency_cm-1": 50, "symmetry": "E (⊥ c)", "relative_intensity": 1, "raman_active": true, "kinetic_energy": "Te 98%"}, {"frequency_cm-1": 73, "symmetry": "A2", "relative_intensity": null, "raman_active": false, "kinetic_energy": "Te 100%"}, {"frequency_cm-1": 91, "symmetry": "B2 (∥ c)", "relative_intensity": 3, "raman_active": true, "kinetic_energy": "Te 90%"}, {"frequency_cm-1": 95, "symmetry": "E (⊥ c)", "relative_intensity": 0, "raman_active": true, "kinetic_energy": "Te 89%"}, {"frequency_cm-1": 126, "symmetry": "B1", "relative_intensity": null, "raman_active": true, "kinetic_energy": "Te 92%"}, {"frequency_cm-1": 132, "symmetry": "A1", "relative_intensity": null, "raman_active": true, "kinetic_energy": "Te 100%"}, {"frequency_cm-1": 152, "symmetry": "A2", "relative_intensity": null, "raman_active": false, "kinetic_energy": "Te 100%"}, {"frequency_cm-1": 290, "symmetry": "B2 (∥ c)", "relative_intensity": 40, "raman_active": true, "kinetic_energy": "Si 80%, Te 20%", "motion": "stretches Si–Te"}, {"frequency_cm-1": 334, "symmetry": "B1", "relative_intensity": null, "raman_active": true, "kinetic_energy": "Si 92%", "motion": "stretches Si–Te"}, {"frequency_cm-1": 339, "symmetry": "E (⊥ c)", "relative_intensity": 100, "raman_active": true, "kinetic_energy": "Si 88%", "motion": "stretches Si–Te"}, {"frequency_cm-1": 380, "symmetry": "E (⊥ c)", "relative_intensity": 23, "raman_active": true, "kinetic_energy": "Si 89%", "motion": "stretches Si–Te"}]}, "structure": {"cell": {"a": 6.337, "c": 9.912}, "sites": [["Si", "4a", 0, 0, 0], ["Te", "8d", 0.2403, 0.25, 0.125]], "relaxed_in": "r²SCAN+rVV10", "starting_structure": "a calculated one from the Open Quantum Materials Database"}, "ground_state": {"method": "r²SCAN+rVV10", "program": "dft", "energy_above_hull_meV_per_atom": 3, "magnetic_order": "none"}, "notes_on_the_results": {"notes": ["The Born charges, as means over directions and each element's atoms, are 2.41 for Si and −1.20 for Te. A line's dipole needn't follow from the mean Born charges, since their principal values run from −1.90 to −0.76 for Te."]}, "run_times": {"this_property": ["r²SCAN+rVV10 finite-difference Γ-point phonons with their ground state (6 atoms, 75 k-points): 21 s on 16 vCPUs (AMD EPYC).", "r²SCAN DFPT permittivity and Born charges with their ground state (6 atoms, 75 k-points, further k-points of its own for the field's response): 46 s on 4 vCPUs (AMD EPYC).", "Together these used 8.7 vCPU-minutes."]}}